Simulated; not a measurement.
{"formula": "CaSn", "space_group": "Cmcm", "property": "electric field gradients and quadrupole couplings", "method": {"name": "r²SCAN", "program": "dft", "known_error": "In our tests on 74 crystals, 83 quadrupole couplings of various elements lay typically 10% from the measured ones, and within 25% four times in five, though small ones can be far off."}, "notes": ["The gradients are for atoms at rest. Vzz is the tensor's principal value of largest size. A coupling is the size of eQVzz/h, for the isotope's tabulated quadrupole moment Q (Stone, IAEA, INDC(NDS)-0833, 2021). A site's number counts its element's sites in the structure's order.", "Spin–orbit coupling is left out, which can move the gradients at and beside Sn. In our tests it moved some heavy elements' by next to nothing, and Bi's in Bi₂Se₃ by over half.", "The remaining notes are on the crystal's structure and ground state.", "A crystal with this formula and space group has been made, but this one began from another, predicted structure, and needn't have the same arrangement of atoms."], "caution": "Some of these results are doubtful; see the notes after them.", "structure": {"cell": {"a": 4.823, "b": 14.325, "c": 7.018}, "sites": [["Ca", "4c", 0, 0.0403, 0.25], ["Ca", "4c", 0, 0.7777, 0.25], ["Sn", "8f", 0, 0.3978, 0.0425]], "relaxed_in": "r²SCAN", "starting_structure": "a calculated one from the Alexandria database"}, "values": {"sites": {"Ca1": {"Vzz_1e21_V_per_m2": 1.34, "asymmetry": 0.2, "Vzz_axis": "along b", "isotope": "43Ca", "quadrupole_coupling_size_MHz": 1.32, "highest_NQR_line_MHz": 0.281}, "Ca2": {"Vzz_1e21_V_per_m2": 0.99, "asymmetry": 0.3, "Vzz_axis": "along a", "isotope": "43Ca", "quadrupole_coupling_size_MHz": 0.978, "highest_NQR_line_MHz": 0.208}, "Sn": {"Vzz_1e21_V_per_m2": -17.2, "asymmetry": 0.59}}}, "ground_state": {"method": "r²SCAN", "program": "dft", "energy_above_hull_meV_per_atom": 10, "magnetic_order": "none"}, "notes_on_the_results": {"notes": ["At Sn, a coarser mesh of k-points may change the gradient by up to a quarter, or by 0.04 × 10²¹ V/m² where it is small.", "The remaining notes are on the crystal's structure and ground state.", "The crystal lies 10 meV per atom above another structure of this formula, one from the Materials Project in space group Cmcm too but with its atoms arranged differently."]}, "run_times": {"this_property": ["r²SCAN single point with electric field gradients, 2 runs (8 atoms): 12 s (900 k-points) and 19 s (1,536 k-points) on 16 vCPUs (AMD EPYC)."]}}